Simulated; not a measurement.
{"formula": "Sb2TeSe2", "space_group": "Pnma", "property": "effective masses", "method": {"name": "r²SCAN+rVV10 without spin–orbit coupling or phonons, as the bare bands' conductivity masses, averaged over each edge's carriers at 300 K", "program": "The DFT code and BoltzTraP2 26.3.1", "known_error": "In our tests against HSE06 with spin–orbit coupling, r²SCAN's mean masses were 8% off for the electrons of 12 semiconductors and 13% off for the holes of nine, which were mostly too light."}, "notes": ["A carrier's mass is the harmonic mean over directions.", "The distance to the next band is the least at one k-point, among the states within 0.1 eV of the edge.", "Coordinates of k are in the reciprocal axes of the conventional cell.", "The remaining notes are on the crystal's structure and ground state.", "Without spin–orbit coupling, a narrow gap in r²SCAN+rVV10 of a compound of Sb, Te, Hg or Tl can be too wide as well as too narrow."], "caution": "Some of these results are doubtful; see the notes after them.", "structure": {"cell": {"a": 8.672, "b": 5.703, "c": 12.73}, "sites": [["Sb", "4c", 0.1565, 0.25, 0.094], ["Sb", "4c", 0.1473, 0.25, 0.7719], ["Te", "4c", 0.3723, 0.25, 0.9305], ["Se", "4c", 0.3705, 0.25, 0.2387], ["Se", "4c", 0.399, 0.25, 0.5992]], "relaxed_in": "r²SCAN+rVV10", "starting_structure": "a calculated one from the Alexandria database"}, "values": {"electron_mass_mₑ": 0.21, "electron_masses_by_direction_mₑ": {"along b": 0.087, "along c": 0.6, "along a": 1.0}, "electron_density_of_states_mass_mₑ": 0.78, "effective_density_of_conduction_states_at_300_K_per_cm3": 1.7e+19, "conduction_bottom_at": "zone-boundary point k = (0, 0.5, 0.5)", "distance_to_the_next_conduction_band_eV": 0.0, "hole_mass_mₑ": 0.16, "hole_masses_by_direction_mₑ": {"along b": 0.077, "along c": 0.31, "along a": 0.32}, "hole_density_of_states_mass_mₑ": 0.31, "effective_density_of_valence_states_at_300_K_per_cm3": 4.4e+18, "valence_top_at": "near k = (0, 0.46, 0)", "distance_to_the_next_valence_band_eV": 0.02}, "ground_state": {"method": "r²SCAN+rVV10", "program": "dft", "energy_above_hull_meV_per_atom": 92, "magnetic_order": "none"}, "notes_on_the_results": {"notes": ["Two bands meet at the conduction bottom, to within 5 meV.", "The interpolation failed our checks on a uniform k-mesh of 96 points, so these masses are from one of 240, with any finer points near the band edges.", "A check of the slopes at some points suggests that the interpolation makes the holes about 11% too heavy.", "The remaining notes are on the crystal's structure and ground state.", "Another structure of this formula, one from the Materials Project in space group R3m, whose strongest bonds, judged by their lengths, form layers, lies 83 meV per atom below the crystal.", "The ground state's band edges weren't searched for again with spin–orbit coupling, so its gap with that may be too wide."]}, "run_times": {"this_property": ["r²SCAN+rVV10 single point with band energies, 12 runs (20 atoms, 36 k-points): from 14 s (bands at 26 k-points) to 2.8 min (bands at 740 k-points) on 16 vCPUs (AMD EPYC), summing to 13 min.", "BoltzTraP2, band interpolation and Boltzmann transport (20 atoms, 10 bands, 568 irreducible k-points): 10 s on 4 vCPUs (Intel Xeon).", "BoltzTraP2, band interpolation and Boltzmann transport (20 atoms, 10 bands, 1,527 irreducible k-points): 43 s on 32 vCPUs (AMD EPYC).", "Together these used 3.7 vCPU-hours."]}}